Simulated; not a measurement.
{"property": "formation energy and charge levels of a defect in a 2D semiconductor or insulator", "host": "monolayer HfSe₂ (1T)", "formula": "HfSe2", "defect": "an adatom of Au", "symbol": "Au_ad", "series": ["Adatoms on monolayer HfSe₂, with what is put in changing", "Monolayers with Au as an adatom, with the host changing"], "method": "Plane-wave PAW DFT in our DFT code, on a free-standing monolayer that repeats only in its plane, with no symmetry and no vibrations. r²SCAN+rVV10 made 86 rough relaxations in a cell of 36 sites at one k-point, from different sites, remade bonds, random moves and net spins, and from the lowest neutral shapes among 120 relaxations in the learned potential PET-MAD and in another. r²SCAN+rVV10 relaxed the lowest few at each charge in the main cell of 108 sites at Γ, and HSE06, which has no dispersion here, relaxed the lowest few of those, and each charge's shape at the next. r²SCAN+rVV10 also tried HSE06's lowest. rev-vdW-DF2 relaxed only r²SCAN+rVV10's lowest, or failing that HSE06's. Each of these three functionals has its own lattice, which is held. Forces were brought under 0.025 eV/Å. The charges from −2 to +2 were tried. The screened hybrid is a single point on HSE06's structure. It is r²SCAN with a share of exact exchange that follows the sheet's calculated screening, from 8% at short range to 100% at long range. Spin–orbit coupling is only in the values that name it, which are single points with any moment along the normal. Each listed charge's lowest state in the main cell was tested by our DFT code's search for lower electronic states. A charged cell is corrected to a lone defect by our own form of the dielectric-slab correction (after Komsa and others, Phys. Rev. X 4, 031044), with r²SCAN+rVV10's static polarisabilities and the far atoms' potentials.", "lab_check_and_known_error": "This kind missed its lab check for levels, sites and ionisation energies, and passed it for the type of doping. The levels were measured by tunnelling in Mo and W dichalcogenides on substrates, while these sheets are free, and are themselves uncertain by 0.1 to 0.35 eV. With spin–orbit shifts added, HSE06's one-electron levels missed 21 measured depths by 0.30 eV on average (14% of the gap, against a mark of 10%), mostly by being shallower, and ordered 87% of clearly different pairs rightly. Its charge transition levels missed 12 by 0.29 eV (15%), the screened hybrid's by 0.27 (14%), and both ordered only 55% rightly. HSE06 had the measured type of doping in 24 of 26 cases, and the site, shape or spin in 10 of 14, some of them measured on thicker crystals, and two hosts' ionisation energies missed by 3% on average. Before doubtful measurements were set aside those were 25 of 29, 10 of 15 and, for three hosts, 6%. No formation energy was checked against a measurement. In r²SCAN+rVV10, and mostly in Mo and W dichalcogenides, a cell about twice as large moved formation energies and levels by 0.02 eV on average (under 1% of the mean energy or gap), though a shallow carrier's can move by 0.2. In that functional VASP repeated 49 formation energies to 0.02 eV on average (0.7% of their mean size), and 99 levels to under 0.01 eV (0.3% of the gap). In 59 cases from across this kind, a search with three times the starts found an HSE06 state that was over 0.1 eV lower (4% of a typical gap) at 10 of 195 charges, by up to 0.85 eV, though at none in a Mo or W dichalcogenide.", "definitions": "A defect counts as named while its guests stay near their sites and no other atom leaves its own by most of a bond. Other defects of the same atoms, such as swaps, weren't searched in full. Charge transition levels are thermodynamic, between the lowest shapes and spins found at each charge, and include the weakly screened energy of charging a sheet in vacuum. Of the band gaps, only the screened hybrid's and G₀W₀'s have that energy too, so a level just beyond another method's edge (a negative depth) can be inside a free sheet's gap. The screened hybrid's depths can be a few tenths of an eV too large, as its gap is mostly wider than G₀W₀'s and lacks spin–orbit coupling. A substrate or a dielectric would narrow the gap, and make donors and acceptors shallower. A carrier spreads over the cell if its mean weight on the outer half of the atoms is over 60% of that on all. A charge that is only such a carrier isn't counted, and a method that doesn't hold a charge has no value for its levels. A defect that is positive at mid-gap acts as a donor, and one that is negative as an acceptor, while a neutral one may still be a deep trap. There two charges are given where a level lies within 0.1 eV, and a neutral defect's spread carrier counts as given up. The screening length is 2π times the in-plane polarisability. One-electron levels are Kohn–Sham eigenvalues above that method's valence band, aligned by the far atoms with no charge correction. They're among the ten bands on either side of the last filled one, less those that spread over the cell. Without spin or spin–orbit coupling each holds two electrons. HSE06's solid reservoirs have r²SCAN+rVV10's cells, which are scaled to its own minimum unless they hold layers, chains or molecules. In a limit that is rich in one of the host's elements, the monolayer sets the other's, and no further compound is considered. A method in which the monolayer is unstable against its elements has no such limits. Heights count from the bent sheet, and nearest atoms are in Å from the defect's middle, with z along the normal. Moments are Hirshfeld's. A small v is a vacancy.", "notes": ["At the charge +2, r²SCAN+rVV10 didn't hold a further hole at the defect.", "At the charge -2, r²SCAN+rVV10 didn't hold a further electron at the defect.", "In HSE06 the charge -1 is stable over less than 0.15 eV, which is within the method's error."], "host_values": {"lattice_constants_Å": {"HSE06": [3.771], "r²SCAN+rVV10": [3.755], "rev-vdW-DF2": [3.75]}, "bonds_in_HSE06_Å": {"Hf–Se": [2.68]}, "band_gap_eV": {"HSE06": 1.36, "screened hybrid": 2.06, "r²SCAN+rVV10": 0.95, "rev-vdW-DF2": 0.57, "r²SCAN+rVV10 with spin–orbit coupling": 0.78, "G₀W₀ from r²SCAN, on HSE06's structure": 2.03}, "valence_band_from_the_vacuum_eV": {"HSE06": -6.14, "screened hybrid": -6.49, "r²SCAN+rVV10": -5.9, "rev-vdW-DF2": -5.69, "r²SCAN+rVV10 with spin–orbit coupling": -5.71}, "static_screening_length_in_r²SCAN+rVV10_Å": 133.8, "formation_energy_eV_per_formula_unit": {"HSE06": -4.65, "r²SCAN+rVV10": -4.4, "rev-vdW-DF2": -3.82}}, "formation_energy_when_neutral_eV": {"from fcc Au": {"HSE06": 2.06, "r²SCAN+rVV10": 2.24, "rev-vdW-DF2": 1.88}}, "energy_released_as_the_free_neutral_atom_joins_the_sheet_eV": {"HSE06": 0.86, "r²SCAN+rVV10": 1.58, "rev-vdW-DF2": 1.49}, "charge_with_the_Fermi_level_at_mid_gap": {"HSE06": "+1", "screened hybrid": "+1", "r²SCAN+rVV10": "+1", "rev-vdW-DF2": "+1"}, "charges_stable_within_the_gap": {"HSE06": [1, 0, -1], "screened hybrid": [1, 0, -1]}, "charge_transition_levels": [{"transition": "(+1/0)", "from_the_vacuum_eV": {"HSE06": -5.03, "screened hybrid": -5.02, "r²SCAN+rVV10": -5.14, "rev-vdW-DF2": -5.25, "r²SCAN+rVV10 with spin–orbit coupling": -5.15}, "above_the_valence_band_eV": {"HSE06": 1.11, "screened hybrid": 1.47, "r²SCAN+rVV10": 0.75, "rev-vdW-DF2": 0.44, "r²SCAN+rVV10 with spin–orbit coupling": 0.57}, "below_the_conduction_band_eV": {"HSE06": 0.25, "screened hybrid": 0.58, "r²SCAN+rVV10": 0.2, "rev-vdW-DF2": 0.13, "r²SCAN+rVV10 with spin–orbit coupling": 0.22}}, {"transition": "(0/-1)", "from_the_vacuum_eV": {"HSE06": -4.84, "screened hybrid": -4.91, "r²SCAN+rVV10": -4.96, "rev-vdW-DF2": -5.1, "r²SCAN+rVV10 with spin–orbit coupling": -4.96}, "above_the_valence_band_eV": {"HSE06": 1.3, "screened hybrid": 1.58, "r²SCAN+rVV10": 0.94, "rev-vdW-DF2": 0.59, "r²SCAN+rVV10 with spin–orbit coupling": 0.75}, "below_the_conduction_band_eV": {"HSE06": 0.07, "screened hybrid": 0.47, "r²SCAN+rVV10": 0.01, "rev-vdW-DF2": -0.03, "r²SCAN+rVV10 with spin–orbit coupling": 0.03}}], "agreement_of_the_methods": "HSE06, r²SCAN+rVV10 and rev-vdW-DF2 agree on the sign of the formation energy from the elements, and span 0.36 eV, or 16% of the largest. HSE06, screened hybrid, r²SCAN+rVV10 and rev-vdW-DF2 agree on its charge at mid-gap. From the vacuum, the 4 functionals' (+1/0) levels span 0.23 eV, or 17% of HSE06's gap. From the vacuum, the 4 functionals' (0/-1) levels span 0.26 eV, or 19% of HSE06's gap.", "states": [{"charge": 1, "method": "HSE06", "net_spin_μB": 0, "structure": "One Au lies 0.62 Å beyond the sheet's outer plane of atoms, bridging two atoms, with 2 Se at 2.38 and 2.46 Å and 2 Hf at 2.76 and 3.32 Å. Of the host's atoms, these have drawn apart: Hf–Se from 2.68 to 4.01 Å. The sheet bends by 0.2 Å across the cell.", "Bader_charges_e": ["Au -0.10"], "one_electron_levels_in_the_gap_eV": {"HSE06": [], "r²SCAN+rVV10 with spin–orbit coupling": []}, "charge_correction_eV": 0.48, "nearest_atoms": ["Au 0.00 0.00 2.33", "Se -1.42 -1.91 2.29", "Se 1.21 2.04 1.70", "Hf 1.32 -0.20 -0.10", "Hf -2.74 -0.39 0.48", "Se 3.01 -1.33 1.58", "Se -2.74 1.94 1.81", "Se -0.90 0.68 -1.22", "Hf -0.86 2.96 0.17"], "next_states_found": [{"higher_by_eV": {"HSE06": 0.07}, "net_spin_μB": 0, "structure": "One Au lies 0.64 Å beyond the sheet's outer plane of atoms, in line with a site of Se on the sheet's far side along the normal, with 3 Se at 2.50 Å and 3 Hf at 3.06 Å. The sheet bends by 0.2 Å across the cell."}]}, {"charge": 0, "method": "HSE06", "net_spin_μB": 1, "structure": "One Au lies 0.48 Å beyond the sheet's outer plane of atoms, in line with a site of Se on the sheet's far side along the normal, with 3 Se at 2.51 Å and 3 Hf at 2.95 Å. The sheet bends by 0.2 Å across the cell.", "largest_moments_μB": ["Hf 0.06", "Hf 0.06", "Hf 0.06", "Hf 0.06", "Hf 0.06", "Hf 0.06"], "Bader_charges_e": ["Au -0.19"], "one_electron_levels_in_the_gap_eV": {"HSE06": ["1.04: up, filled, 57% on Hf, 39% on Se, 5% on Au", "1.27: down, empty, 58% on Hf, 39% on Se"], "r²SCAN+rVV10 with spin–orbit coupling": ["0.57: filled", "0.68: empty"]}, "nearest_atoms": ["Au 0.00 0.00 2.23", "Se 2.14 1.24 1.87", "Se -0.01 -2.48 1.87", "Se -2.15 1.24 1.87", "Hf 1.92 -1.11 0.30", "Hf 0.00 2.22 0.29", "Hf -1.92 -1.11 0.29", "Se 0.00 0.00 -1.23"], "next_states_found": [{"higher_by_eV": {"HSE06": 0.01}, "net_spin_μB": 1, "structure": "One Au lies 0.60 Å beyond the sheet's outer plane of atoms, bridging two atoms, with 2 Se at 2.38 and 2.45 Å and 2 Hf at 2.76 and 3.31 Å. Of the host's atoms, these have drawn apart: Hf–Se from 2.68 to 4.01 Å. The sheet bends by 0.2 Å across the cell."}, {"higher_by_eV": {"HSE06": 0.1}, "net_spin_μB": 1, "structure": "One Au lies 1.27 Å beyond the sheet's outer plane of atoms, in line with a site of Hf along the normal, with 3 Se at 2.65 Å and 1 Hf at 2.78 Å."}]}, {"charge": -1, "method": "HSE06", "net_spin_μB": 0, "structure": "One Au lies 0.32 Å beyond the sheet's outer plane of atoms, in line with a site of Se on the sheet's far side along the normal, with 3 Se at 2.56 Å and 3 Hf at 2.81 Å. The sheet bends by 0.3 Å across the cell.", "Bader_charges_e": ["Au -0.40"], "one_electron_levels_in_the_gap_eV": {"HSE06": ["0.89: filled, 52% on Hf, 40% on Se, 8% on Au"], "r²SCAN+rVV10 with spin–orbit coupling": ["0.48 (×2): filled"]}, "charge_correction_eV": 0.4, "nearest_atoms": ["Au 0.00 0.00 2.12", "Se 2.21 1.28 1.95", "Se 0.00 -2.55 1.95", "Se -2.21 1.28 1.95", "Hf -1.89 -1.09 0.34", "Hf 1.89 -1.09 0.34", "Hf 0.00 2.18 0.34", "Se 0.00 0.00 -1.24"], "next_states_found": [{"higher_by_eV": {"HSE06": 0.09}, "net_spin_μB": 0, "structure": "One Au lies 1.63 Å beyond the sheet's outer plane of atoms, in line with a site of Hf along the normal, with 1 Hf at 2.71 Å and 3 Se at 2.93 Å. The sheet bends by 0.2 Å across the cell."}]}], "lowest_neutral_shapes_of_the_search": [{"method": "r²SCAN+rVV10, roughly, in the small cell", "above_the_lowest_eV": 0.0, "net_spin_μB": 1, "structure": "One Au lies 0.35 Å beyond the sheet's outer plane of atoms, in line with a site of Se on the sheet's far side along the normal, with 3 Se at 2.49 and 2.51 (×2) Å and 3 Hf at 2.86 (×2) and 2.89 Å."}, {"method": "r²SCAN+rVV10, roughly, in the small cell", "above_the_lowest_eV": 0.13, "net_spin_μB": 1, "structure": "One Au lies 1.36 Å beyond the sheet's outer plane of atoms, in line with a site of Hf along the normal, with 3 Se at 2.71 Å and 1 Hf at 2.76 Å."}, {"method": "r²SCAN+rVV10, roughly, in the small cell", "above_the_lowest_eV": 0.44, "net_spin_μB": 1, "structure": "One Au lies 2.38 Å beyond the sheet's outer plane of atoms, in line with a site of Se along the normal, with 1 Se at 2.43 Å."}], "run_times": ["r²SCAN+rVV10 single point in our DFT code (36 atoms): 17 s on 4 vCPUs (AMD EPYC).", "r²SCAN+rVV10 rough relaxations of the search, up to eight in turn, in our DFT code, 15 runs (37 atoms): 161 to 2,301 s each on 4 vCPUs (AMD EPYC, Intel Xeon).", "relaxations with a learned potential, and not DFT (37 atoms): 8 s on one shared H100.", "relaxations with the learned potential PET-MAD, and not DFT (37 atoms): 85 s on 16 vCPUs (AMD EPYC).", "r²SCAN+rVV10 single point in our DFT code, 5 runs (108 to 109 atoms): 53 to 184 s each on 16 vCPUs (AMD EPYC).", "r²SCAN+rVV10 relaxation in our DFT code, 13 runs (109 atoms): 112 to 554 s each on 16 vCPUs (AMD EPYC, Intel Xeon).", "HSE06 single point in our DFT code (108 atoms): 14 s on one H200.", "HSE06 relaxation in our DFT code, 8 runs (109 atoms): 15 to 30 s each on one H200.", "HSE06 search for a lower electronic state in our DFT code, 3 runs (109 atoms): 46 to 64 s each on one H200.", "HSE06 search for a lower electronic state in our DFT code, in which at least one calculation stopped for want of memory, 3 runs (109 atoms): 584 to 2,194 s each on 16 vCPUs (AMD EPYC, AMD EPYC 9R45).", "HSE06 search for a lower electronic state in our DFT code, 3 runs (109 atoms): 913 to 2,285 s each on 60 vCPUs (AMD EPYC, Intel Xeon).", "r²SCAN+rVV10 search for a lower electronic state in our DFT code, 4 runs (109 atoms): 338 to 715 s each on 16 vCPUs (AMD EPYC, Intel Xeon).", "screened hybrid single point in our DFT code (108 atoms): 35 s on one H200.", "screened hybrid single point with a search for a lower electronic state in our DFT code, 3 runs (109 atoms): 56 to 128 s each on one H200.", "rev-vdW-DF2 single point in our DFT code (108 atoms): 38 s on 16 vCPUs (AMD EPYC).", "rev-vdW-DF2 relaxation with a search for a lower electronic state in our DFT code, 3 runs (109 atoms): 119 to 429 s each on 16 vCPUs (AMD EPYC).", "r²SCAN+rVV10 spin–orbit single point in our DFT code (108 atoms): 21 s on one H100.", "r²SCAN+rVV10 spin–orbit single point with a search for a lower electronic state in our DFT code, 3 runs (109 atoms): 25 to 48 s each on one H200."]}